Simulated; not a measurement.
{"material": "amorphous SiO₂/largely crystalline HfO₂ with an oxide layer of 75% Ho and 25% Nb", "family": "dipole layers between amorphous silica and largely crystalline hafnia", "design": {"dopant": "Nb", "codopant": "Ho", "share": 75}, "added_cations_1e14_per_cm2": {"Ho": 5.44, "Nb": 1.81}, "method": "Learned potentials made this structure. NEP89 quenched the two films, and PET-MAD relaxed them, and then, with every mass set to 25 u, melted the middle of the stack at 5000 K, held it at 3200 K for 4.5 ps, cooled it to 1400 K in 9 ps and then to 100 K, and relaxed it. r²SCAN in our DFT code at 500 eV (PAW, Γ point, dipole correction) then relaxed it for up to 12 steps, towards 0.12 eV/Å. Atoms tagged 0 stayed where the potentials put them, and those tagged 2 moved as one body. The undoped stacks' and crystalline oxides' values were calculated beforehand in our DFT code, with the same PAW files. A threshold shift is the vacuum step of a blank, which is the same stack with a layer of HfO₂, less this stack's. The learned potential is poor for open 4f shells, so it melted Y in place of Ho, and only the DFT relaxation tells the two apart. There Ho is trivalent, with its 4f electrons held in the core, so their levels are left out of the gap.", "check_against_measurements": "This method missed its check: for six elements, differences between mean shifts were 0.32 V off, where 0.25 was allowed and predicting no change gives 0.44. That supports a large change's direction, and not its size. The other quantities are unchecked. No measured shift was compared for Ho. No measured shift was compared for Nb.", "limits": "There is no silicon channel, gate metal or fixed charge, and the layer was put at the interface by hand. The potentials have no explicit long-range electrostatics. PET-MAD's energies favour large dipoles more than r²SCAN's do, so it probably exaggerates differences between layers. The slab's free faces can set its gap. The melt's height is fixed by an assumed volume for each oxide, which the added thickness mostly repeats.", "note": "This is one small glass. Its step scatters from glass to glass by 0.6 to 1.2 V, depending on the layer, so only the mean of many is a prediction. A state's shares are as our DFT code divides it among the atoms, and another division would give other shares.", "caution": "Some of these results are doubtful; see the notes after them.", "zero_of_the_shifts": "The blank only adds HfO₂ to HfO₂, which should shift nothing, yet its vacuum step lies 0.26 ± 0.05 V from that of the stack with no layer, for an unknown cause. So the zero of these shifts is unsure by about that much, and those from the blank were mostly more negative than the measured ones.", "threshold_shift_of_all_cells_V": {"mean": -0.393, "standard_error": 0.077, "cells": 127, "mean_from_the_stack_with_no_layer": -0.137}, "left_out_of_the_mean_because": "the gap was under 0.2 eV", "r2SCAN": {"vacuum_step_hafnia_less_silica_eV": 0.831, "slab_gap_eV": 0.078, "highest_filled_state_shares": {"O": 0.95, "Si": 0.0, "Hf": 0.04, "Ho": 0.0, "Nb": 0.0}, "lowest_empty_state_shares": {"O": 0.41, "Si": 0.59, "Hf": 0.0, "Ho": 0.0, "Nb": 0.0}, "threshold_shift_V": -2.454, "largest_force_left_eV_per_angstrom": 0.061, "dopants": {"Ho": {"effective_coordination_number": 5.38, "oxygen_bond_angstrom": 2.253, "share_of_its_oxygens_on_Si": 0.43, "share_of_its_oxygens_on_Hf": 0.57}, "Nb": {"effective_coordination_number": 3.95, "oxygen_bond_angstrom": 1.889, "share_of_its_oxygens_on_Si": 0.6, "share_of_its_oxygens_on_Hf": 0.1}}, "Si_O_Si_bridges": 40, "oxygens_on_one_Si": 15, "O_O_bonds": 0}, "structure_from_the_learned_potentials": {"cell_angstrom": [10.5, 10.5, 29.0], "elements": "O Si O Si O O O Si Si Si Si O O O O O O O Si O O O O O O O O Si Si O O O Si Si Si Si O O O O O Si O Si Si O O Si O O O Si Si Si O O Si O O O O O O O O O O Si Si O O Si O O O O Hf O Hf O Hf O O O O O O O Hf O O O O Hf O Hf Hf Hf Hf Hf O O O O O O O O Hf Hf O O O O O O O O Hf Hf O O Hf O Hf O O Hf O Hf O Hf O O Hf O Hf O Hf Hf O Hf O O O Ho O Nb O O Ho O Ho Ho Ho O O O Nb O O O Ho O O O", "tags": "1110001101110111100011001101110100101100111100011110000000010000010000011221121111111212211212212211222212111121112221121222222221121121221211221111111111111111111111", "positions_angstrom": [[8.326, 5.934, 12.181], [3.433, 1.877, 12.008], [7.058, 2.223, 10.094], [8.991, 2.382, 6.285], [5.299, 9.043, 7.184], [9.316, 6.219, 5.199], [2.804, 0.679, 12.811], [10.333, 10.281, 10.455], [4.609, 7.704, 7.767], [2.604, 3.976, 14.059], [6.56, 2.389, 11.624], [1.406, 10.461, 10.036], [9.418, 9.768, 7.546], [0.966, 4.052, 14.127], [7.24, 5.316, 9.798], [3.353, 7.259, 11.815], [5.827, 6.56, 11.528], [3.86, 3.095, 8.072], [1.38, 1.75, 6.644], [6.755, 5.609, 5.191], [3.105, 5.526, 13.924], [4.533, 7.574, 9.391], [10.026, 8.776, 5.198], [5.055, 3.831, 5.932], [7.339, 1.307, 12.595], [9.15, 0.72, 9.71], [8.08, 2.36, 7.639], [4.721, 7.639, 11.039], [0.485, 5.164, 10.507], [0.504, 4.506, 18.109], [10.437, 7.407, 7.397], [4.078, 7.856, 14.334], [5.292, 5.45, 5.865], [2.692, 6.386, 6.216], [2.576, 0.841, 9.354], [8.342, 5.941, 8.825], [5.173, 9.159, 11.427], [9.874, 5.578, 9.379], [0.071, 2.704, 6.557], [8.96, 0.892, 5.58], [2.026, 4.69, 9.758], [2.993, 7.102, 13.42], [6.497, 3.969, 11.93], [5.312, 4.671, 16.95], [9.948, 10.167, 6.048], [8.339, 5.241, 7.384], [8.464, 3.611, 5.366], [7.798, 1.349, 8.946], [10.09, 8.746, 9.88], [1.548, 7.821, 13.737], [5.092, 1.665, 11.888], [4.161, 2.634, 6.55], [5.199, 0.071, 7.699], [8.218, 5.172, 5.765], [0.951, 0.298, 6.046], [2.693, 2.35, 5.878], [10.4, 7.28, 5.766], [2.547, 5.174, 7.309], [3.906, 0.121, 8.677], [0.492, 6.279, 11.683], [8.208, 7.57, 8.666], [5.4, 6.366, 7.232], [3.919, 6.022, 5.182], [6.625, 0.3, 8.407], [1.715, 1.569, 8.207], [3.031, 1.944, 10.43], [4.995, 1.237, 6.573], [9.597, 8.398, 8.396], [3.162, 4.442, 8.637], [3.12, 7.67, 7.11], [1.366, 6.71, 5.364], [6.996, 5.447, 11.418], [8.254, 0.664, 18.061], [1.956, 9.747, 23.814], [1.957, 6.25, 23.818], [9.887, 9.036, 14.604], [6.736, 6.538, 18.446], [1.954, 2.747, 23.814], [6.875, 9.826, 18.672], [1.873, 6.397, 16.338], [4.169, 1.21, 19.541], [3.045, 9.957, 19.754], [5.597, 6.413, 20.093], [1.686, 9.274, 16.097], [5.464, 2.735, 20.261], [4.361, 4.5, 21.805], [6.197, 4.412, 18.343], [9.611, 4.505, 21.804], [3.107, 7.998, 23.39], [5.537, 9.737, 20.188], [0.328, 9.648, 19.894], [9.614, 7.997, 21.805], [0.331, 6.344, 20.112], [3.103, 0.998, 23.387], [6.882, 1.0, 22.001], [0.414, 7.66, 15.679], [0.521, 9.748, 22.285], [5.772, 6.249, 22.289], [4.057, 8.12, 19.742], [9.48, 8.007, 19.578], [9.608, 1.004, 21.802], [1.636, 4.5, 22.0], [9.647, 9.752, 23.753], [9.645, 2.752, 23.754], [5.668, 3.347, 16.156], [9.649, 6.249, 23.76], [7.928, 8.151, 18.13], [5.937, 6.106, 16.494], [1.746, 9.952, 18.076], [9.71, 4.361, 19.671], [6.886, 4.501, 21.999], [10.482, 3.894, 11.384], [0.245, 2.685, 20.254], [5.358, 8.202, 18.11], [4.357, 0.999, 21.804], [7.208, 6.249, 23.818], [4.398, 9.75, 23.762], [9.027, 2.887, 16.395], [7.407, 2.418, 17.401], [8.353, 1.0, 23.386], [3.14, 0.777, 17.506], [4.398, 6.247, 23.758], [8.357, 7.998, 23.389], [1.641, 7.999, 21.998], [3.104, 4.497, 23.388], [7.205, 2.751, 23.816], [6.888, 7.998, 22.0], [5.768, 2.75, 22.288], [7.207, 9.748, 23.815], [9.604, 1.001, 19.595], [0.439, 1.028, 18.046], [5.769, 9.748, 22.289], [8.459, 2.88, 19.194], [8.411, 6.016, 19.41], [0.518, 2.75, 22.285], [6.969, 1.215, 15.798], [8.355, 4.5, 23.388], [1.632, 0.999, 21.998], [4.334, 4.409, 19.686], [0.52, 6.25, 22.289], [3.14, 2.912, 19.292], [1.592, 6.213, 18.39], [4.363, 8.005, 21.807], [4.395, 2.749, 23.757], [3.864, 5.066, 17.57], [3.921, 7.356, 16.36], [0.092, 7.699, 17.82], [9.967, 4.77, 13.14], [8.311, 9.726, 20.076], [5.131, 10.424, 14.316], [9.504, 7.952, 12.74], [2.725, 8.024, 18.206], [8.709, 1.541, 14.578], [0.81, 2.691, 16.571], [1.267, 10.205, 13.981], [3.157, 3.318, 12.667], [0.329, 1.344, 14.962], [9.888, 6.323, 14.342], [6.076, 10.16, 12.815], [3.067, 6.122, 19.83], [8.773, 3.542, 13.623], [5.658, 1.038, 18.112], [4.658, 1.388, 15.954], [7.448, 9.041, 13.08], [2.975, 3.038, 15.336], [10.234, 10.116, 12.048]]}, "structure_after_r2SCAN": {"cell_angstrom": [10.5, 10.5, 29.0], "elements": "O Si O Si O O O Si Si Si Si O O O O O O O Si O O O O O O O O Si Si O O O Si Si Si Si O O O O O Si O Si Si O O Si O O O Si Si Si O O Si O O O O O O O O O O Si Si O O Si O O O O Hf O Hf O Hf O O O O O O O Hf O O O O Hf O Hf Hf Hf Hf Hf O O O O O O O O Hf Hf O O O O O O O O Hf Hf O O Hf O Hf O O Hf O Hf O Hf O O Hf O Hf O Hf Hf O Hf O O O Ho O Nb O O Ho O Ho Ho Ho O O O Nb O O O Ho O O O", "tags": "1110001101110111100011001101110100101100111100011110000000010000010000011221121111111212211212212211222212111121112221121222222221121121221211221111111111111111111111", "positions_angstrom": [[8.397, 5.997, 12.125], [3.548, 1.904, 11.905], [7.087, 2.299, 10.03], [8.991, 2.382, 6.285], [5.299, 9.043, 7.184], [9.316, 6.219, 5.199], [2.993, 0.644, 12.642], [10.341, 10.31, 10.431], [4.609, 7.704, 7.767], [2.76, 4.072, 13.882], [6.654, 2.428, 11.585], [1.421, 10.463, 10.017], [9.418, 9.768, 7.546], [1.12, 4.154, 14.007], [7.251, 5.318, 9.795], [3.364, 7.328, 11.584], [5.858, 6.57, 11.52], [3.86, 3.095, 8.072], [1.38, 1.75, 6.644], [6.755, 5.609, 5.191], [3.258, 5.596, 13.635], [4.618, 7.554, 9.354], [10.026, 8.776, 5.198], [5.055, 3.831, 5.932], [7.463, 1.309, 12.464], [9.155, 0.734, 9.674], [8.08, 2.36, 7.639], [4.812, 7.685, 10.987], [0.51, 5.217, 10.472], [0.911, 4.656, 17.708], [10.437, 7.407, 7.397], [4.257, 7.936, 13.983], [5.292, 5.45, 5.865], [2.692, 6.386, 6.216], [2.585, 0.842, 9.348], [8.342, 5.941, 8.825], [5.315, 9.191, 11.314], [9.906, 5.599, 9.328], [0.071, 2.704, 6.557], [8.96, 0.892, 5.58], [2.162, 4.793, 9.802], [3.088, 7.17, 13.201], [6.563, 4.0, 11.927], [5.742, 4.85, 16.506], [9.948, 10.167, 6.048], [8.339, 5.241, 7.384], [8.464, 3.611, 5.366], [7.801, 1.357, 8.935], [10.098, 8.768, 9.868], [1.659, 7.886, 13.52], [5.195, 1.708, 11.812], [4.161, 2.634, 6.55], [5.199, 0.071, 7.699], [8.218, 5.172, 5.765], [0.951, 0.298, 6.046], [2.693, 2.35, 5.878], [10.4, 7.28, 5.766], [2.547, 5.174, 7.309], [3.906, 0.121, 8.677], [0.529, 6.333, 11.623], [8.208, 7.57, 8.666], [5.4, 6.366, 7.232], [3.919, 6.022, 5.182], [6.625, 0.3, 8.407], [1.715, 1.569, 8.207], [3.091, 1.99, 10.34], [4.995, 1.237, 6.573], [9.597, 8.398, 8.396], [3.162, 4.442, 8.637], [3.12, 7.67, 7.11], [1.366, 6.71, 5.364], [7.049, 5.484, 11.427], [8.661, 0.852, 17.69], [2.455, 9.896, 23.412], [2.456, 6.398, 23.416], [10.063, 9.104, 14.495], [7.196, 6.698, 18.002], [2.454, 2.896, 23.412], [7.321, 9.976, 18.254], [2.272, 6.563, 16.003], [4.604, 1.35, 19.206], [3.495, 10.074, 19.44], [6.091, 6.559, 19.663], [1.95, 9.398, 15.822], [5.959, 2.891, 19.841], [4.86, 4.649, 21.402], [6.665, 4.563, 17.873], [10.11, 4.654, 21.401], [3.606, 8.147, 22.988], [6.006, 9.877, 19.778], [0.779, 9.79, 19.527], [10.114, 8.146, 21.403], [0.793, 6.453, 19.744], [3.603, 1.147, 22.985], [7.381, 1.149, 21.599], [0.699, 7.748, 15.505], [1.02, 9.896, 21.883], [6.271, 6.398, 21.887], [4.531, 8.264, 19.363], [9.892, 8.143, 19.244], [10.107, 1.153, 21.4], [2.135, 4.649, 21.598], [10.146, 9.9, 23.351], [10.144, 2.901, 23.352], [5.996, 3.498, 15.729], [10.148, 6.398, 23.358], [8.385, 8.308, 17.725], [6.362, 6.275, 16.025], [2.149, 10.067, 17.802], [10.146, 4.512, 19.294], [7.385, 4.65, 21.596], [10.58, 3.914, 11.298], [0.692, 2.84, 19.844], [5.796, 8.338, 17.688], [4.856, 1.148, 21.402], [7.707, 6.398, 23.415], [4.897, 9.899, 23.36], [9.346, 3.015, 16.033], [7.755, 2.586, 17.09], [8.852, 1.149, 22.984], [3.55, 0.869, 17.222], [4.897, 6.396, 23.356], [8.856, 8.147, 22.986], [2.14, 8.148, 21.596], [3.603, 4.646, 22.986], [7.704, 2.9, 23.413], [7.387, 8.147, 21.598], [6.267, 2.899, 21.886], [7.706, 9.897, 23.413], [10.023, 1.17, 19.221], [0.846, 1.154, 17.688], [6.268, 9.897, 21.887], [8.88, 3.047, 18.823], [8.854, 6.179, 19.005], [1.018, 2.899, 21.883], [7.268, 1.316, 15.502], [8.854, 4.649, 22.986], [2.132, 1.148, 21.596], [4.828, 4.552, 19.304], [1.02, 6.399, 21.886], [3.614, 3.077, 18.916], [2.058, 6.318, 18.07], [4.862, 8.154, 21.405], [4.894, 2.898, 23.355], [4.325, 5.293, 17.175], [4.331, 7.485, 16.037], [0.526, 7.802, 17.558], [10.075, 4.848, 13.073], [8.75, 9.876, 19.672], [5.294, 10.429, 14.254], [9.581, 8.018, 12.726], [3.159, 8.156, 17.852], [8.988, 1.576, 14.318], [1.084, 2.812, 16.258], [1.447, 10.244, 13.82], [3.234, 3.354, 12.496], [0.602, 1.439, 14.663], [10.006, 6.389, 14.263], [6.204, 10.171, 12.743], [3.546, 6.255, 19.472], [8.884, 3.584, 13.428], [6.055, 1.204, 17.752], [4.982, 1.55, 15.727], [7.564, 9.048, 13.01], [3.196, 3.161, 15.142], [10.253, 10.19, 12.016]]}, "notes_on_the_results": {"known_limit": "Where our DFT code holds a lanthanide's 4f shell in the core, it uses pslibrary's PAW files with an added f projector. That projector was set by agreement with VASP, so a repeat in VASP isn't wholly independent. "}, "run_times": ["melt and quench of 2 cells with the learned potential PET-MAD, 64 runs (166 atoms): 2,017 to 4,886 s each on 4 vCPUs (AMD EPYC, Intel Xeon).", "r²SCAN relaxation in our DFT code, 128 runs (166 atoms): 128 to 1,450 s each on 16 vCPUs (AMD EPYC, Intel Xeon).", "HSE06 single point in our DFT code, 4 runs (166 atoms): 413 to 630 s each on 16 vCPUs (AMD EPYC)."]}